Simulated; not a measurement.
{"material": "amorphous C₄₃H₃₂B₂₅ at 2.374 g/cm³", "nominal_atomic_percent": {"B": 25.0, "C": 43.0, "H": 32.0}, "how_its_cells_were_made": "Learned potentials (NEPs) cooled 6 melts of about 130 atoms (starting temperature 3800 to 4000 K) at 140 to 560 K/ps, at the stated density. Of several coolings of each, the amorphous one of lowest energy was annealed by the learned potential PET-MAD. The amorphous ones were 6 from NEP89. VASP, in r²SCAN+rVV10 without spin, then relaxed each glass's atoms at 0 K. Springs hindered gas molecules from forming while it was hot. The density is an input. So fast a quench leaves far more dangling bonds than a real film has, and the composition may really crystallise or unmix.", "cell": "Number 5 of 6. One cell's values scatter about the glass's.", "atoms_in_the_cell": {"B": 32, "C": 56, "H": 42}, "structure": {"method": "A learned potential's quench, last relaxed in r²SCAN+rVV10 by our DFT code.", "cubic_cell_side_angstrom": 9.053, "positions_angstrom": {"B": [[3.35, 0.22, 4.04], [0.74, 7.48, 2.54], [6.63, 1.77, 2.52], [4.96, 8.8, 5.05], [3.6, 7.09, 2.29], [3.3, 8.74, 2.43], [8.29, 6.75, 6.99], [5.7, 4.22, 3.13], [2.85, 7.65, 0.03], [1.73, 7.6, 7.72], [4.88, 8.17, 2.08], [3.53, 5.12, 6.28], [1.78, 8.18, 6.13], [3.31, 8.07, 5.17], [7.69, 6.87, 3.16], [3.02, 6.93, 6.44], [4.03, 2.06, 5.47], [1.85, 0.4, 7.37], [0.57, 0.06, 5.35], [3.45, 4.44, 0.58], [8.26, 7.36, 0.47], [2.14, 0.32, 1.46], [0.94, 3.18, 2.3], [5.16, 1.86, 0.93], [8.93, 5.2, 1.62], [2.46, 2.8, 4.22], [4.49, 7.89, 6.38], [4.7, 6.77, 3.47], [3.24, 2.06, 8.85], [8.51, 4.38, 0.06], [2.35, 0.64, 5.31], [0.63, 7.48, 4.9]], "C": [[5.12, 5.38, 4.12], [0.86, 4.67, 4.79], [0.85, 8.99, 2.29], [5.11, 1.75, 2.59], [4.6, 6.24, 6.91], [4.13, 4.58, 4.92], [6.95, 8.24, 3.29], [4.6, 0.41, 3.07], [5.59, 8.16, 3.64], [5.57, 8.41, 0.69], [5.74, 0.61, 7.73], [5.98, 5.93, 6.33], [7.02, 5.99, 7.41], [8.64, 0.68, 6.35], [1.36, 3.25, 5.16], [5.98, 0.77, 0.18], [0.19, 7.18, 8.14], [1.62, 5.34, 3.62], [3.94, 3.27, 4.4], [4.36, 7.97, 8.78], [8.75, 1.94, 1.46], [2.94, 7.56, 3.7], [4.57, 3.1, 3.05], [3.25, 0.96, 7.7], [0.64, 2.63, 7.45], [7.6, 2.74, 1.74], [8.63, 0.55, 1.93], [8.36, 6.9, 5.45], [3.51, 3.61, 8.36], [1.89, 2.99, 6.58], [4.84, 6.57, 8.35], [4.4, 8.95, 7.6], [0.59, 3.34, 8.78], [6.76, 3.53, 7.89], [0.46, 1.14, 7.52], [8.59, 6.7, 1.9], [6.41, 4.81, 1.86], [6.25, 5.74, 5.04], [8.42, 4.61, 4.51], [2.16, 1.78, 0.94], [5.84, 1.65, 6.69], [6.26, 2.91, 6.7], [1.29, 4.7, 2.22], [2.6, 6.63, 1.23], [7.69, 4.68, 7.78], [1.53, 6.89, 3.74], [6.75, 7.58, 0.25], [0.84, 2.44, 0.84], [7.62, 4.1, 1.48], [6.3, 6.65, 8.47], [2.86, 1.76, 6.43], [2.67, 4.15, 7.19], [2.21, 5.22, 1.05], [7.65, 5.93, 4.5], [5.34, 1.22, 5.38], [7.51, 0.53, 2.95]], "H": [[2.3, 2.18, 3.24], [6.24, 3.46, 5.77], [5.72, 4.63, 1.03], [0.55, 6.14, 8.28], [0.14, 8.61, 4.31], [4.51, 3.52, 7.98], [5.97, 1.65, 4.62], [1.46, 3.94, 8.77], [0.49, 2.61, 5.03], [2.68, 5.13, 3.74], [2.08, 8.69, 0.34], [6.51, 5.89, 1.86], [8.25, 0.05, 1.02], [2.73, 2.33, 1.71], [0.11, 5.38, 0.38], [3.78, 3.42, 2.35], [1.62, 5.31, 0.16], [1.6, 7.1, 1.44], [5.35, 2.97, 0.68], [7.94, 9.0, 6.7], [1.23, 0.97, 4.72], [8.86, 2.98, 6.87], [4.46, 5.82, 0.01], [4.04, 1.45, 0.62], [5.95, 3.91, 8.51], [6.53, 3.54, 3.77], [8.04, 1.5, 5.96], [9.03, 0.85, 8.45], [7.93, 0.97, 3.88], [6.46, 8.91, 7.4], [7.04, 0.9, 0.29], [2.64, 5.94, 5.7], [4.35, 4.61, 1.3], [7.99, 3.98, 5.29], [8.24, 4.07, 3.6], [0.42, 2.73, 3.25], [7.63, 7.73, 5.5], [1.16, 0.46, 3.18], [7.19, 2.73, 8.49], [0.99, 5.29, 5.67], [8.43, 4.5, 7.0], [1.9, 4.84, 7.56]]}}, "density": {"method": "It's an input.", "g_per_cm3": 2.37}, "pressure": {"method": "The static pressure at that density, in r²SCAN+rVV10 by our DFT code.", "known_error": "It was within 1.5 GPa of VASP's in 19 films. It depends on the quench, and isn't a prediction of a deposited film's stress.", "caution": "Some of these results are doubtful; see the notes after them.", "gpa": 18.6, "notes_on_the_results": {"caution": ["At this density the quenched network is strongly compressed, so the values below aren't those of a film that is free of stress."]}}, "thermal_conductivity": {"method": "Calculated by the harmonic theory of Allen and Feldman, in r²SCAN+rVV10 without spin, by our plane-wave PAW DFT code. That relaxed the cell's atoms again at its volume, to 0.003 eV/Å, and found its force constants by perturbation theory, at 500 eV and the k-point (¼, ¼, ¼). They were interpolated to 4×4×4 wavevectors. The long-ranged forces of the Born charges are left out in this cell, where the filled and empty levels at that k-point, which may be a defect's, lie within 0.5 eV, and the levels there are smeared by 0.05 eV. A mode's diffusivity sums its couplings to the others by the heat flux, and we gave that sum's delta function a Gaussian's standard deviation of 2.5 meV, which is four spacings of the lower half of the modes. The modes have Bose–Einstein statistics, and the structure is frozen at every temperature. Anharmonicity, the long free paths of sound waves, any electrons' heat and a film's interfaces are left out.", "known_error": "It failed its check, and can read far too low. For 17 films of silicon nitride, silicon and carbon at room temperature, it gave a median 0.7 of the measured value, and 0.4 to 1.0 for eight in ten. It told them apart no better than one constant does. Hydrogenated silicon came out at a third of the measured value, and a bulk diamond-like carbon at under a tenth. Three carbon films read 0.8 to 1.5 at room temperature, and 0.4 to 0.9 at 100 K.", "cautions": ["Some of these results are doubtful; see the notes after them."], "at_300_k_w_per_m_k": 1.56, "along_x_y_and_z_at_300_k_w_per_m_k": [1.49, 1.56, 1.62], "by_temperature_w_per_m_k": {"100 K": 0.413, "150 K": 0.745, "200 K": 1.06, "250 K": 1.33, "300 K": 1.56, "400 K": 1.89, "500 K": 2.11, "600 K": 2.25}, "notes_on_the_results": {"cautions": ["In this cell, halving or doubling the Gaussian changes the value at 100 K by 23%."]}}, "run_times": ["r²SCAN+rVV10 relaxation, perturbation theory and Allen–Feldman sums in our DFT code (130 atoms): 427 s on 16 vCPUs (AMD EPYC)."]}